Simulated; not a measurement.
{"step": "(CH3)3CNH2* → CH3C(CH2)(CH3)NH2* + H*", "covered_by": "acac*, 4 in the cell, or 2.3 a nm²", "abbreviations": {"acac": "acetylacetonate, C5H7O2"}, "face": "Mo(110)", "about": "Part of a network of reactions for the thermal atomic layer deposition of Mo on itself. The slab was cut from the crystal at rev-vdW-DF2's lattice (a = 3.149 Å), and is 6.7 Å thick, with its lowest 50% of atoms held. In rev-vdW-DF2's tests of this slab with Cl, CO and an adatom, a finer k-mesh than the energies' moved an energy of adsorption by up to 0.03 eV (1.5%), a wider cell (where the site was the same) by 0.02 eV (0.8%), and more held layers by 0.02 eV (0.9%), where the percentages are of those energies' mean size. ", "method": "Plane-wave PAW DFT in our DFT code. rev-vdW-DF2 made the structures and vibrations, from starts that learned potentials proposed, and r²SCAN+rVV10, optB88-vdW and RPBE are single points on those structures. optB88-vdW is close kin to rev-vdW-DF2, so their agreement shows little. RPBE has no dispersion, so it binds large fragments too weakly, to the slab and to each other. A star marks what is adsorbed. Energies are electronic, with no zero-point energy unless they say so. PET-MAD ran with D3 dispersion. The slab is Mo100, with its lowest 50 atoms held, in a cell of 1.75 nm² by 25 Å, with a dipole correction. Its k-mesh is 2×2 shifted for structures and 3×3 for energies, which are extrapolated from a Gaussian smearing of 0.2 eV. Each energy had a search for lower electronic states. rev-vdW-DF2's also tested for a magnet, and the other methods have spin only where it found one. In a bond or a structure the slab's atoms are marked (s) and the layer's (l), and z is from the slab's highest atom under the layer alone. Atoms count as bonded within 1.22 times the sum of their covalent radii plus 0.1 Å, and hollows of different stacking aren't told apart. Wavenumbers are with the slab held still, so by the reduced mass the stretch of a bond to one of its atoms is too low, by up to about half where that atom is much the lighter. The layer is held still too, so the stretch of a heavy atom's bond to one of its light atoms can be several times too low. The layer's copies are spectators, and whatever the equation names is added to them. Every structure has that same count, which stay whole on the slab but are arranged anew, and its energy is taken against the layer alone, as its own search arranged it, which needn't be the lowest way. What is added can squeeze the spectators into the rest of a small cell, which can cost more than on a wide face at this coverage. Only a metal atom that is added, bare or in a complex, may bond to spectators, and not if one of its ligands is their like. Any other bond to one counts as another species, and so as another step. Whether such a layer would form, or last at a process's temperature, isn't tested here. Each reactant and product is at its lowest found, in a cell of its own with the whole layer.", "the_layer_alone_in_rev-vdW-DF2": {"copies_by_their_bonds": {"C to 1 Mo (×2); C to 2 Mo; O to 2 Mo (×2)": 3, "C to 2 Mo (×3); O to 2 Mo; O to 3 Mo": 1}}, "search": "The learned potential PET-MAD began 18 scans and 40 guesses with the bonds half made, tried tops in 80 further arrangements of the spectators, and refined the lowest. DFT tried 3 of its lowest paths, and a lower one may exist. Moves between sites, of the spectators too, are taken to be faster than the step.", "known_errors": ["Against 15 barriers of small molecules on Ru, Rh, Ir and NiAl, derived from measurements (three are those of functionals that match molecular beams, one of them RPBE), the mean absolute error was 0.41 eV (46% of the mean size) in rev-vdW-DF2, 0.50 (55%) in r²SCAN+rVV10, 0.35 (39%) in optB88-vdW and 0.16 (18%) in RPBE. On average rev-vdW-DF2 put the 7 from the gas 0.56 eV (77%) too low, the 5 splittings on the surface 0.29 eV (31%) too low and the 3 recombinations 0.28 eV (22%) too high. In rev-vdW-DF2, 29 differences between them of over 0.2 eV (0.87 on average) were 58% off, and 86% had the right sign. So rev-vdW-DF2 missed our pass mark (0.2 eV and 25%, with differences under 50% off and 85% right in sign). RPBE met it. Trends between faces are barely tested. No measured case had a halogen, a precursor or a large ligand, or was on Mo or a silicide.", "That check is of clean faces. Among spectators only two values were checked, water's binding among O on Ru and CO's barrier to burning among O on Rh (with 0.44 of a layer, against the measured 0.5), and the mean absolute error was 0.18 eV (20% of the mean size) in rev-vdW-DF2, 0.33 (37%) in r²SCAN+rVV10, 0.18 (21%) in optB88-vdW and 0.27 (30%) in RPBE. These are too few for a pass.", "A lower arrangement may exist. A fragment that is no step's reactant has seldom had such a start.", "Of 161 random states and tops on covered faces, a search twice as long from another seed found one lower by over 0.1 eV for 29 (18%), by 1.12 eV at most, and only a higher one for 25. It found one for 1 of the 2 that had none.", "In 14 random cases with no spin in the narrower cells, VASP's r²SCAN+rVV10 gave the saddles' heights over their two ends within 0.008 eV of this program's on average (1.0% of their mean size), and 0.04 eV at worst."], "outcome": "The top is a saddle that was converged on DFT's forces, with a negative curvature along its mode. DFT relaxations from its two sides gave the structures before and after it. Those could stop at 0.05 eV/Å, so either may be a shelf and no true minimum.", "top_above_the_reactants_eV": {"covered": {"rev-vdW-DF2": 0.74, "r²SCAN+rVV10": 0.79, "optB88-vdW": 0.85, "RPBE": 1.07, "range": "0.33 eV, 38% of their mean size (0.11 eV without RPBE)"}, "clean": {"rev-vdW-DF2": 0.64, "r²SCAN+rVV10": 0.66, "optB88-vdW": 0.72, "RPBE": 0.87}}, "top_above_the_free_molecule_eV": {"covered": {"rev-vdW-DF2": -0.17, "r²SCAN+rVV10": -0.28, "optB88-vdW": -0.16, "RPBE": 1.76, "range": "2.04 eV, 344% of their mean size (0.12 eV without RPBE)", "signs": "differ, but only by RPBE's"}, "clean": {"rev-vdW-DF2": -0.7, "r²SCAN+rVV10": -0.83, "optB88-vdW": -0.68, "RPBE": 0.5}}, "rise_of_the_top_from_the_clean_face_eV": {"rev-vdW-DF2": 0.53, "r²SCAN+rVV10": 0.55, "optB88-vdW": 0.53, "RPBE": 1.26, "range": "0.73 eV, 102% of their mean size (0.02 eV without RPBE)", "signs": "agree"}, "rates": {"about": "By transition-state theory, at kT/h over the highest in free energy of the top and the two sides, with no tunnelling, diffusion or count of equivalent paths. Where two fragments meet, a constant is per site, and is to be multiplied by both coverages. The adsorbate's atoms vibrate harmonically on a rigid slab, with imaginary modes and those under 50 cm⁻¹ raised to that, which understates the entropy of what is loosely bound. They leave out the layer's own vibrations and the entropy of its arrangements. The products apart have no energy here, so no rise to them is counted.", "°C": [200, 300, 400], "forward": {"rev-vdW-DF2_zero_point_change_to_the_top_eV": -0.19, "rev-vdW-DF2_prefactor_over_the_top_at_300_°C_per_s": "2.8e+12", "log10_rate_constant_per_s": {"rev-vdW-DF2": [6.5, 7.6, 8.4], "r²SCAN+rVV10": [6.0, 7.2, 8.0], "optB88-vdW": [5.4, 6.7, 7.6], "RPBE": [3.0, 4.7, 5.9], "range": [3.5, 2.9, 2.5], "range_without_RPBE": [1.1, 0.9, 0.8]}}, "from_the_gas": {"about": "Of an ideal gas that is trapped at every collision, and then either leaves or takes this step, on 15 sites a nm². It assumes a free way to where the path begins, which may be a ready hole in the layer, so the real chance may be orders of magnitude lower.", "collisions_per_site_and_s_at_10_Pa": [9400.0, 8600.0, 7900.0], "log10_chance_per_collision_if_the_way_in_is_free": {"rev-vdW-DF2": [-2.5, -2.9, -3.2], "r²SCAN+rVV10": [-1.4, -2.0, -2.4], "optB88-vdW": [-2.7, -3.1, -3.3], "RPBE": [-23.1, -19.9, -17.7], "range": [21.7, 17.9, 15.3], "range_without_RPBE": [1.3, 1.1, 0.9]}}}, "in_rev-vdW-DF2": {"apart": {"(CH3)3CNH2*": "N to 1 Mo", "H*": "H to 3 Mo"}, "along_the_path": {"before": {"eV_against_the_top_on_the_structures_mesh": -0.79, "parting_C1–H3_Å": 1.11, "bonded": "N to 1 Mo"}, "top": {"eV_against_the_top_on_the_structures_mesh": 0.0, "parting_C1–H3_Å": 1.53, "bonded": "C to 1 Mo; H to 1 Mo; N to 1 Mo"}, "after": {"eV_against_the_top_on_the_structures_mesh": -0.91, "parting_C1–H3_Å": 2.71, "bonded": "C to 2 Mo; H to 3 Mo; H to 1 Mo; N to 1 Mo"}}, "at_the_top": {"bonds_to_the_slab_Å": {"C1–Mo(s)": [2.4], "H3–Mo(s)": [1.81], "N14–Mo(s)": [2.27]}, "own_bonds_Å": {"C1–C5": 1.53, "C5–C6": 1.54, "C5–C10": 1.53, "C5–N14": 1.5}, "bader_charge_e": -0.28, "bader_charges_e": {"C1": -0.22, "C5": 0.33, "C6": 0.01, "C10": 0.02, "N14": -1.04}, "work_function_eV": {"the_layer_alone": 3.74, "with_it": 3.44}, "wavenumbers_cm-1": "1136i 81 98 144 155 197 212 238 282 365 371 424 443 485 549 606 718 749 875 895 918 962 1002 1052 1082 1103 1171 1214 1295 1340 1358 1369 1380 1417 1438 1445 1575 1685 2842 2859 2929 2965 2986 2994 3008 3016 3204 3332", "to_the_nearest_spectators_Å": ["H2–H(l) 1.91", "H16–O(l) 1.94", "H4–H(l) 2.25"], "structure_Å": "C1 0.00 0.00 2.35; H2 0.87 -0.15 3.01; H3 0.34 -1.17 1.42; H4 -0.08 1.09 2.20; C5 -1.28 -0.49 3.04; C6 -1.40 0.16 4.42; H7 -2.35 -0.14 4.91; H8 -1.39 1.26 4.34; H9 -0.57 -0.14 5.07; C10 -1.30 -2.01 3.20; H11 -2.22 -2.35 3.71; H12 -0.43 -2.35 3.78; H13 -1.27 -2.54 2.23; N14 -2.45 -0.08 2.20; H15 -2.73 0.88 2.46; H16 -3.27 -0.67 2.41; Mo(s) 0.41 -0.05 -0.01; Mo(s) -2.28 -0.02 -0.07; H(l) 2.19 -1.53 2.96; O(l) -4.84 -1.45 1.56; H(l) 1.51 2.17 3.38"}}, "notes": ["Some of the clean face's values are from a cell of another width.", "In RPBE the reactant lies above the free molecule at this structure, so barriers and rates from that state mean little there."], "doubts": ["The barrier to getting through the layer from the gas has no estimate here, and may be what limits this step."], "run_times": ["a search for a fragment's layers with the learned potential PET-MAD (212 atoms): 4,289 s on 16 vCPUs (AMD EPYC).", "anneals by molecular dynamics, and relaxations with a learned potential, and not DFT (156 atoms): 136 s on one shared H100.", "relaxations with a learned potential, and not DFT (156 atoms): 3 s on one shared H100.", "rev-vdW-DF2 relaxation of a slab in our DFT code, 4 runs (156 atoms): 498 to 811 s each on 16 vCPUs (AMD EPYC).", "a run of our DFT code that needed more memory, 3 runs (156 to 172 atoms): 304 to 354 s each on 16 vCPUs (AMD EPYC).", "rev-vdW-DF2 single point on a slab in our DFT code, with a search for lower electronic states, 3 runs (156 to 172 atoms): 426 to 533 s each on 32 vCPUs (AMD EPYC, Intel Xeon).", "a search for a fragment's poses with the learned potential PET-MAD (116 atoms): 726 s on 16 vCPUs (AMD EPYC).", "a search for a step's saddles with the learned potential PET-MAD, 2 runs (116 to 172 atoms): 1,501 to 3,371 s each on 16 vCPUs (Intel Xeon).", "a search for a fragment's poses among spectators with the learned potential PET-MAD (172 atoms): 857 s on 16 vCPUs (Intel Xeon).", "rev-vdW-DF2 search for a saddle and its ends in our DFT code, with the learned potential PET-MAD choosing the steps (172 atoms): 9,478 s on 16 vCPUs (AMD EPYC).", "r²SCAN+rVV10 single point on a slab in our DFT code, with a search for lower electronic states, 2 runs (156 to 172 atoms): 420 to 421 s each on 16 vCPUs (AMD EPYC, Intel Xeon).", "optB88-vdW single point on a slab in our DFT code, with a search for lower electronic states, 2 runs (156 to 172 atoms): 117 to 179 s each on 16 vCPUs (AMD EPYC).", "RPBE single point on a slab in our DFT code, with a search for lower electronic states, 2 runs (156 to 172 atoms): 136 to 149 s each on 16 vCPUs (AMD EPYC, Intel Xeon).", "rev-vdW-DF2 single point on a slab in our DFT code, with a search for lower electronic states (156 atoms): 78 s on 16 vCPUs (AMD EPYC).", "rev-vdW-DF2 force constants of an adsorbate by finite differences in our DFT code, 3 runs (172 atoms): 1,410 to 4,013 s each on 16 vCPUs (AMD EPYC, Intel Xeon)."]}